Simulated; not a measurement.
{"formula": "ScZrVNi3", "space_group": "R3m", "property": "magnetocrystalline anisotropy and orbital moments", "method": {"name": "r²SCAN with spin–orbit coupling, in the projected form, by second variation, summed by tetrahedra", "program": "dft", "known_error": "On 20 ferromagnetic metals in our tests, given their measured structures and orders, it had the measured easy direction for 16 and the anisotropy constant within a factor of two for 10, but another order can reverse its sign. r²SCAN has no unique form for spins that can tilt. On 60 random magnets with small cells, in the DFT code but with smearing, older PAW data and coarser k-meshes, the spin–orbit part in its multicollinear form, which we trust less, differed from the projected form's by a median of 21%, and had the other sign for 6. In the projected form, second variation came within 10% of self-consistent runs for 56 of the 58 of those that had both."}, "notes": ["The anisotropy field is 2K/M, the magnetic hardness is √(K/μ₀M²), and the bound on the energy product is for a coercivity as large as that field.", "The anisotropy is for 0 K, and includes the dipolar energy. We haven't tested the orbital moments against measurements.", "The remaining notes are on the crystal's structure and ground state.", "r²SCAN can give a metal moments that are too large, or that the real one lacks, and can choose the wrong order."], "values": {"anisotropy_constant_MJ_per_m3": 0.47, "anisotropy_energy_meV_per_magnetic_atom": 0.25, "easy_axis": "c", "direction_is_clear_of_the_k_point_error": true, "anisotropy_field_T": 5.6, "magnetic_hardness_parameter": 3.62, "bound_on_the_energy_product_kJ_per_m3": 9, "spin_magnetisation_T": 0.21, "orbital_moments_μB": {"spins along c": {"Sc": -0.002, "Zr": 0.002, "V": -0.027, "Ni": 0.013}, "spins along a": {"Sc": -0.001, "Zr": 0.002, "V": -0.008, "Ni": 0.009}}}, "structure": {"cell": {"a": 5.029, "c": 11.801}, "sites": [["Sc", "3a", 0, 0, 0], ["Zr", "3a", 0, 0, 0.2559], ["V", "3a", 0, 0, 0.628], ["Ni", "9b", 0.1667, 0.8333, 0.4608]], "relaxed_in": "r²SCAN", "starting_structure": "a calculated one from the Materials Project"}, "ground_state": {"method": "r²SCAN", "program": "dft", "energy_above_hull_meV_per_atom": 80, "magnetic_order": "ferromagnetic"}, "notes_on_the_results": {"notes": ["Spin–orbit coupling is added to the collinear state by second variation. In r²SCAN the spin moments within atomic spheres are Zr 0.05, V 0.80, Ni 0.24 μB.", "The easy axis is c. Spins at right angles to it, along a, cost 0.254 meV per magnetic atom more, so K = 0.47 MJ/m³, to within about 0.03 from the k-points and how they are summed.", "In meV per magnetic atom, the energy along a less that along c is made of +0.219 from spin–orbit coupling in second variation with smearing, +0.030 from removing the smearing and +0.004 from the dipolar fields between the atoms (without a sample's shape). Half the change in each element's spin–orbit energy is Sc +0.006, Zr +0.071, V +0.009, Ni +0.126. That splits what two elements cause together equally between them, and would add up to the first part if second order were exact.", "Orbital moments are means over a site's atoms, projected on orthogonalised (Löwdin) atomic orbitals, in second variation, and positive where parallel to the atom's spin.", "The dipolar part is summed over the spin density of the run without spin–orbit coupling. It leaves out each atom's field on itself, taking an atom to be all the points that lie nearest to it. With touching spheres as the atoms, it would be +0.003 meV per magnetic atom, in place of +0.004.", "In its projected form, r²SCAN sees the spin density only along the direction that is being tested, so a tilt of the spins away from that direction has no exchange field.", "The finest k-mesh has 4,096 points. The directions' energies are summed on it by tetrahedra, which have no smearing but converge more slowly with the k-mesh. The density, the spin and orbital moments and the elements' shares have a Gaussian smearing of 0.1 eV. The PAW data and the cutoff, of 528 eV, are the defaults of the DFT code."]}, "run_times": {"this_property": ["r²SCAN single point (6 atoms, 8×8×8 k-mesh, spin-polarised): 23 s on 4 vCPUs (Intel Xeon).", "NumPy and SciPy, dipolar sum over the spin density: 4 s on 4 vCPUs (Intel Xeon).", "r²SCAN single point with force-theorem magnetic anisotropy, continued from the converged state (6 atoms, 8×8×8 k-mesh, 16×16×16 k-mesh for the non-self-consistent bands, spin-polarised): 3.7 min on 4 vCPUs (Intel Xeon).", "Together these used 16 vCPU-minutes."]}}